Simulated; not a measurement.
{"formula": "Rb2Mn2US6", "space_group": "C2/m", "property": "band gap", "method": {"name": "HSE06, without phonons or spin–orbit coupling", "program": "dft", "known_error": "We have no test on such magnets, and in our tests on four magnetic dioxides of actinides HSE06 missed the measured gap by 0.3 eV on average."}, "notes": ["HSE06 can hold up moments and open a false gap in a compound that is really a metal, as many with one d electron or a mixed valence are.", "HSE06 with spin–orbit coupling isn't set up here for magnets.", "Spin–orbit coupling, which is left out, splits a partly filled f shell, and may change this gap markedly.", "Coordinates of k are in the reciprocal axes of the conventional cell.", "The remaining notes are on the crystal's structure and ground state.", "A partly filled 5f shell has several states in r²SCAN, and a calculation can end in one that is up to 0.1 eV per atom above the lowest, with another gap and another ranking of the magnetic orders.", "The ground state's moments on uranium are the spins alone, without the orbital moments that spin–orbit coupling brings. The real moments on uranium, and their order, may be quite different, or they may vanish.", "r²SCAN puts the filled 5f levels of uranium too high and the empty ones too low, which can close a gap, and then makes its magnetic order unreliable.", "r²SCAN+rVV10 can give a metal moments that are too large, or that the real one lacks, and can choose the wrong order."], "caution": "The crystal's structure or ground state is in some doubt; see the notes after the results.", "structure": {"cell": {"a": 6.55, "b": 10.959, "c": 8.169, "beta": 106.47}, "sites": [["Rb", "4g", 0, 0.1654, 0], ["Mn", "4h", 0, 0.3316, 0.5], ["U", "2c", 0, 0, 0.5], ["S", "4i", 0.2904, 0, 0.3256], ["S", "8j", 0.2216, 0.1741, 0.6838]], "relaxed_in": "r²SCAN+rVV10", "starting_structure": "a calculated one from the Alexandria database"}, "values": {"band_gap_eV": 0.06, "gap_type": "direct", "valence_top_at": "zone-boundary point k = (0.5, 0.5, 0)", "conduction_bottom_at": "zone-boundary point k = (0.5, 0.5, 0)", "least_direct_gap_eV": 0.06, "band_gap_with_spin_orbit_eV": null}, "ground_state": {"method": "r²SCAN+rVV10", "program": "dft", "energy_above_hull_meV_per_atom": 30, "band_gap_eV": 0.0, "band_gap_with_spin_orbit_eV": 0.0, "magnetic_order": "ferromagnetic", "kind_of_order_is_decided_in_this_method": false}, "notes_on_the_results": {"notes": ["Both edges belong to the majority spin.", "The remaining notes are on the crystal's structure and ground state.", "The magnetic order is undecided, since the lowest states are too close to rank with confidence.", "The ground state's bands, in r²SCAN+rVV10, touch or overlap only slightly, and that functional can close a real gap."]}, "run_times": {"this_property": ["HSE06 single point with band energies, 2 runs (11 atoms, 63 k-points, spin-polarised): 9.0 min (bands at 9 k-points) and 12 min (bands at 7 k-points) on 16 vCPUs (Intel Xeon).", "PBEsol+U single point, 2 runs (11 atoms, 12 k-points, spin-polarised): 6 to 8 s each on 4 vCPUs (AMD EPYC).", "PBEsol+U search for the lowest filling of the orbitals (11 atoms, 12 k-points, spin-polarised, light settings): 48 s on 4 vCPUs (AMD EPYC).", "HSE06 single point with band energies, with its SCF unconverged, 2 runs (11 atoms, 63 k-points, bands at 9 k-points, spin-polarised): 1.8 to 2.8 min each on 32 vCPUs (Intel Xeon).", "Together these used 8.3 vCPU-hours."]}}